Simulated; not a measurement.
{"formula": "CrCoIr2", "space_group": "Cmcm", "property": "Mössbauer parameters", "of": {"nucleus": "193Ir"}, "method": {"name": "r²SCAN", "program": "dft", "known_error": "These runs use the DFT code's usual PAW data, as the ground state did."}, "notes": ["The hyperfine field rests on the calculated magnetic order, leaves out its orbital and dipolar parts, which can be as large, and isn't given as a value. It has hardly been tested at this nucleus, and may be several times off.", "Spin–orbit coupling is left out, which can move the gradients at and beside Ir. In our tests it moved some heavy elements' by next to nothing, and Bi's in Bi₂Se₃ by over half.", "The gradients are those of the magnetic state, whose order, uneven filling of the orbitals or slight distortion can give a site a gradient or an asymmetry that the structure's symmetry forbids.", "The remaining notes are on the crystal's structure and ground state.", "r²SCAN puts the magnetic metals Cr, Fe and Co too low in energy beside many of their compounds, so one that has been made can seem unstable, most of all where that element is among its competing phases.", "r²SCAN can give a metal moments that are too large, or that the real one lacks, and can choose the wrong order."], "values": {"sites": {"Ir": {"isomer_shift_mm_per_s": 0.79, "quadrupole_splitting_mm_per_s": 1.31, "Vzz_1e21_V_per_m2": 7.91, "asymmetry": 0.67, "Vzz_axis": "at 70° to its shortest bond (to Co)", "contact_hyperfine_field_T": null}}}, "structure": {"cell": {"a": 5.457, "b": 9.062, "c": 4.238}, "sites": [["Cr", "4c", 0, 0.1609, 0.25], ["Co", "4c", 0, 0.6651, 0.25], ["Ir", "8g", 0.2455, 0.4087, 0.25]], "relaxed_in": "r²SCAN", "starting_structure": "a calculated one from the Open Quantum Materials Database"}, "ground_state": {"method": "r²SCAN", "program": "dft", "energy_above_hull_meV_per_atom": 49, "magnetic_order": "ferrimagnetic"}, "notes_on_the_results": {"notes": ["The parameters are for atoms at rest. Velocities are for the γ ray of 73 keV. The splitting has the sign of eQVzz, for the ground level's tabulated quadrupole moment Q of +751 mb (Stone, IAEA, INDC(NDS)-0833, 2021).", "At Ir the calculation gives a contact hyperfine field of +27.1 T, counted as positive along the crystal's net spin moment.", "By Löwdin's projections in the DFT code, Ir's d orbitals hold 7.98 electrons, and dxy + dx²−y² − (dxz + dyz)/2 − dz² is −0.04, with z along the axis of Vzz. These counts move charge from anions to cations, so they compare only between sites with like neighbours, and to about 0.03 electron. A positive imbalance makes Vzz more positive, but uneven p orbitals, which aren't counted, often outweigh it.", "The isomer shift is against Ir metal, from the density at the nucleus by a straight line that is fitted to the measured shifts of 7 sites. So few sites make the known error itself unsure, and five of them are complex ions, which we calculated in salts of our own choice."]}, "run_times": {"this_property": ["r²SCAN single point with electric field gradients (8 atoms, 4,096 k-points, spin-polarised): 1.7 min on 16 vCPUs (Intel Xeon).", "r²SCAN single point with electric field gradients on a coarser k-mesh as a check (8 atoms, 1,872 k-points, spin-polarised): 36 s on 16 vCPUs (Intel Xeon).", "r²SCAN single point (8 atoms, 864 k-points, spin-polarised): 48 s on 16 vCPUs (AMD EPYC).", "Together these used 50 vCPU-minutes."]}}